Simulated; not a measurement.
{"subject": "Diffusion of the Ti interstitial along the Σ13 (320)[001] symmetric tilt boundary of TiN (rock salt)", "series": ["Interstitials diffusing along the Σ13 (320)[001] symmetric tilt boundary of TiN (rock salt), in which the moving element changes", "Diffusion of the Ti interstitial along grain boundaries of TiN (rock salt), in which the boundary changes"], "method": "Plane-wave PAW r²SCAN, at a cutoff of 510 eV, with no spin–orbit coupling, zero-point energy, tunnelling or entropy. The periodic cell has 252 sites and one defect, 9.9 Å from its images. Its size is fixed, as are the atoms at its second boundary, 12.8 Å away. The perfect crystal's cell has 128 sites, and meshes that are about as dense. The perfect crystal's lowest form was also relaxed in r²SCAN in a cell of 432 sites. That changes its lowest energy by -0.22 eV in r²SCAN, and the segregation energies count from there. PBEsol and RPBE take r²SCAN's change. The perfect crystal's barriers are still the smaller cell's. A learned potential proposed the defect's forms and the hops between them, some of several atoms at once, within about 4.5 Å of the boundary. An optimiser of ours then relaxed on r²SCAN's forces the forms that might be lowest, and the forms and saddles of the lowest routes, aiming at 0.03 eV/Å, on 4 k-points and with a Gaussian smearing of 0.25 eV. Those runs had no spin. Hops in which atoms pass from site to site in a ring round the cell were left out. Each relaxed hop was traced from end to end, in steps that move no atom by more than about 1 Å, so a short one may have no points but its ends and its top. No frequencies were calculated. Each energy is a single point on 23 k-points, with a search for lower electronic states, extrapolated from a smearing of 0.15 eV. There the program solves a few k-points and interpolates to the rest, and the search's trials take a coarser mesh. The other methods are such single points on r²SCAN's deciding structures, on 23 k-points, scaled to their own volume of TiN: PBEsol (480 eV, lengths × 0.9931) and RPBE (480 eV, lengths × 1.01). Lengths, charges and moments are r²SCAN's. A route is a chain of hops that carries the defect on without end, at least partly along the named direction, and its migration barrier is its highest point over that defect's lowest form. Of the host's atoms only Ti was sent from site to site, so forms and routes with antisites weren't sought, though any that turned up count. They could raise or lower the barrier. The clean boundary has the crystal's composition, and a strongly bound defect may mean that a real one doesn't. Each migration barrier counts from the lowest state in its own cell, so where the boundary binds the mover it can have a higher one than the crystal and still carry more.", "known_errors": "In random cases without a gap, a second search, twice as hard and on another potential, changed the easiest direction's value by 0.03 eV on average (2% of the mean value), and by over 0.1 eV in 4 of 32, and the other direction's by 0.02 eV on average (1% of the mean value), and by over 0.1 eV in 3 of 32. In tests, mostly of metals' grain boundaries, a new search in a cell of about twice the area changed the easiest direction's value by 0.15 eV on average (8% of the mean value), and by over 0.1 eV in 7 of 12, and the other direction's by 0.13 eV on average (6% of the mean value), and by over 0.1 eV in 3 of 11. One ordered boundary or interface at 0 K isn't a real one, which is more disordered and has many routes. ", "lab_check": "Too few measurements could be compared to pass or fail our migration barriers in conducting compounds. The mean error of r²SCAN was 1.56 eV for 3 loosely measured activation energies of guests in films of TiN (205% of their size, with all of ours too high). Such measurements disagree widely, and a film may have open gaps between its grains.", "clean_boundary": {"method": "r²SCAN", "crystal": "rock salt", "sigma": 13, "disorientation_deg": 22.62, "energy_J_m2": 2.097, "excess_volume_A": 0.46, "work_of_separation_J_m2": 2.26, "roomiest_hole_radius_A": 2.15, "roomiest_hole_radius_in_the_bulk_A": 1.83, "repeat_in_coincidence_cells": 1, "found_by": "A search of 489 trials on interatomic potentials, ranked by the learned PET-MAD, varied the grains' slide, the boundary's number of atoms and its repeat, at the crystal's composition. r²SCAN relaxed the lowest candidates, and this is the lowest of those that ended soundly, or the simplest that ties with it."}, "doubts": ["Some of these results are doubtful; see the notes after them."], "in_the_perfect_crystal": [{"defect": "the Ti interstitial", "searched": {"PET-MAD": {"starts": 39, "forms": 3, "paths": 180}, "r²SCAN": {"forms": 3, "paths": 6, "further_tops_looked_at": 12}}, "forms": [{"form": "A", "Ti_atom_farthest_off_a_site": {"neighbours_A": {"N": [1.9, 1.9, 1.9, 1.91], "Ti": [2.27, 2.28, 2.28, 2.28]}, "next_atom_beyond_those_A": 3.55, "Voronoi_volume_A3": 7.6, "from_the_nearest_Ti_site_A": 1.82, "Bader_charge_e": 1.38}, "host_atoms_well_off_their_sites": 1, "over_the_lowest_form_eV": {"r²SCAN": 0.0}}, {"form": "B", "Ti_atom_farthest_off_a_site": {"neighbours_A": {"N": [1.92, 1.92, 1.92], "Ti": [1.95]}, "next_atom_beyond_those_A": 2.47, "Voronoi_volume_A3": 9.2, "from_the_nearest_Ti_site_A": 0.98, "Bader_charge_e": 1.12, "moment_muB": 0.16}, "host_atoms_well_off_their_sites": 2, "over_the_lowest_form_eV": {"r²SCAN": 0.07}}], "main_hops": [{"hop": 1, "between_forms": ["A", "B"], "atoms_that_move_A": [["Ti", 0.85]], "Ti_at_the_top": {"neighbours_A": {"N": [1.9, 1.9, 1.91, 2.13], "Ti": [2.09, 2.34, 2.36, 2.36]}, "next_atom_beyond_those_A": 3.25, "Voronoi_volume_A3": 8.2, "Bader_charge_e": 1.27}, "top_over_its_two_ends_eV": {"r²SCAN": [0.16, 0.09]}, "top_over_the_lowest_form_eV": {"r²SCAN": 0.16}}], "lowest_route_in_any_direction": {"hops_in_a_repeat": 4, "repeat_A": 5.98, "highest_hop": 1, "migration_barrier_eV": {"r²SCAN": 0.16, "PBEsol": 0.09, "RPBE": 0.15}}}], "at_the_boundary": [{"defect": "the Ti interstitial", "searched": {"PET-MAD": {"starts": 164, "forms": 35, "paths": 1003}, "r²SCAN": {"forms": 11, "paths": 13, "further_tops_looked_at": 21}}, "forms": [{"form": "A", "Ti_atom_farthest_off_a_site": {"height_A": 0.25, "neighbours_A": {"N": [1.91, 1.92, 1.96]}, "next_atom_beyond_those_A": 2.57, "Voronoi_volume_A3": 12.0, "from_the_nearest_Ti_site_A": 2.15, "Bader_charge_e": 1.08}, "host_atoms_well_off_their_sites": 1, "over_the_lowest_form_eV": {"r²SCAN": 0.0}}, {"form": "B", "Ti_atom_farthest_off_a_site": {"height_A": 0.38, "neighbours_A": {"N": [1.9, 1.91, 1.92]}, "next_atom_beyond_those_A": 2.57, "Voronoi_volume_A3": 11.3, "from_the_nearest_Ti_site_A": 2.05, "Bader_charge_e": 1.09}, "host_atoms_well_off_their_sites": 1, "over_the_lowest_form_eV": {"r²SCAN": 0.82}}, {"form": "C", "Ti_atom_farthest_off_a_site": {"height_A": 0.23, "neighbours_A": {"N": [1.91, 1.93, 1.96]}, "next_atom_beyond_those_A": 2.57, "Voronoi_volume_A3": 12.0, "from_the_nearest_Ti_site_A": 2.17, "Bader_charge_e": 1.09}, "host_atoms_well_off_their_sites": 2, "over_the_lowest_form_eV": {"r²SCAN": 1.06}}, {"form": "D", "Ti_atom_farthest_off_a_site": {"height_A": 0.25, "neighbours_A": {"N": [1.89, 1.96, 2.01]}, "next_atom_beyond_those_A": 2.56, "Voronoi_volume_A3": 13.1, "from_the_nearest_Ti_site_A": 2.14, "Bader_charge_e": 1.25}, "host_atoms_well_off_their_sites": 2, "over_the_lowest_form_eV": {"r²SCAN": 1.88}}, {"form": "E", "Ti_atom_farthest_off_a_site": {"height_A": 0.21, "neighbours_A": {"N": [1.92, 1.98, 2.01]}, "next_atom_beyond_those_A": 2.56, "Voronoi_volume_A3": 13.2, "from_the_nearest_Ti_site_A": 2.19, "Bader_charge_e": 1.24}, "host_atoms_well_off_their_sites": 2, "over_the_lowest_form_eV": {"r²SCAN": 2.08}}, {"form": "F", "Ti_atom_farthest_off_a_site": {"height_A": 0.26, "neighbours_A": {"N": [1.9, 1.97, 2.0]}, "next_atom_beyond_those_A": 2.55, "Voronoi_volume_A3": 12.9, "from_the_nearest_Ti_site_A": 2.14, "Bader_charge_e": 1.29}, "host_atoms_well_off_their_sites": 2, "over_the_lowest_form_eV": {"r²SCAN": 2.23}}, {"form": "G", "Ti_atom_farthest_off_a_site": {"height_A": 0.23, "neighbours_A": {"N": [1.93, 1.94, 1.97]}, "next_atom_beyond_those_A": 2.56, "Voronoi_volume_A3": 12.1, "from_the_nearest_Ti_site_A": 2.16, "Bader_charge_e": 1.05}, "host_atoms_well_off_their_sites": 2, "over_the_lowest_form_eV": {"r²SCAN": 2.44}}, {"form": "H", "Ti_atom_farthest_off_a_site": {"height_A": 0.24, "neighbours_A": {"N": [1.92, 1.92, 1.96]}, "next_atom_beyond_those_A": 2.59, "Voronoi_volume_A3": 12.1, "from_the_nearest_Ti_site_A": 2.16, "Bader_charge_e": 1.06}, "host_atoms_well_off_their_sites": 2, "over_the_lowest_form_eV": {"r²SCAN": 2.52}}, {"form": "I", "Ti_atom_farthest_off_a_site": {"height_A": 0.25, "neighbours_A": {"N": [1.86, 1.91, 1.97]}, "next_atom_beyond_those_A": 2.62, "Voronoi_volume_A3": 11.9, "from_the_nearest_Ti_site_A": 2.18, "Bader_charge_e": 1.16}, "host_atoms_well_off_their_sites": 2, "over_the_lowest_form_eV": {"r²SCAN": 2.54}}, {"form": "J", "Ti_atom_farthest_off_a_site": {"height_A": 0.24, "neighbours_A": {"N": [1.91, 1.93, 1.96]}, "next_atom_beyond_those_A": 2.58, "Voronoi_volume_A3": 12.2, "from_the_nearest_Ti_site_A": 2.16, "Bader_charge_e": 1.1}, "host_atoms_well_off_their_sites": 2, "over_the_lowest_form_eV": {"r²SCAN": 2.88}}], "main_hops": [{"hop": 1, "between_forms": ["D", "A"], "atoms_that_move_A": [["Ti", 2.64]], "Ti_at_the_top": {"height_A": 0.09, "neighbours_A": {"N": [1.91, 2.18]}, "next_atom_beyond_those_A": 2.4, "Voronoi_volume_A3": 13.6, "Bader_charge_e": 1.18}, "top_over_its_two_ends_eV": {"r²SCAN": [0.55, 2.43]}, "top_over_the_lowest_form_eV": {"r²SCAN": 2.43}}, {"hop": 2, "between_forms": ["G", "A"], "atoms_that_move_A": [["Ti", 2.71]], "Ti_at_the_top": {"height_A": 1.0, "neighbours_A": {"N": [1.89, 2.01]}, "next_atom_beyond_those_A": 2.44, "Voronoi_volume_A3": 12.1, "Bader_charge_e": 1.48, "moment_muB": 0.35}, "top_over_its_two_ends_eV": {"r²SCAN": [0.91, 3.34]}, "top_over_the_lowest_form_eV": {"r²SCAN": 3.34}}, {"hop": 3, "between_forms": ["H", "A"], "atoms_that_move_A": [["Ti", 3.47]], "Ti_at_the_top": {"height_A": 0.43, "neighbours_A": {"N": [1.94, 2.09, 2.38], "Ti": [2.33, 2.37]}, "next_atom_beyond_those_A": 2.68, "Voronoi_volume_A3": 13.0, "Bader_charge_e": 1.06}, "top_over_its_two_ends_eV": {"r²SCAN": [2.01, 4.53]}, "top_over_the_lowest_form_eV": {"r²SCAN": 4.53}}, {"hop": 4, "between_forms": ["J", "G"], "atoms_that_move_A": [["Ti", 2.84]], "Ti_at_the_top": {"height_A": 0.77, "neighbours_A": {"N": [1.8, 1.92, 1.93]}, "next_atom_beyond_those_A": 2.42, "Voronoi_volume_A3": 12.4, "Bader_charge_e": 1.68}, "top_over_its_two_ends_eV": {"r²SCAN": [2.82, 3.27]}, "top_over_the_lowest_form_eV": {"r²SCAN": 5.7}}, {"hop": 5, "between_forms": ["H", "J"], "atoms_that_move_A": [["Ti", 2.87]], "Ti_at_the_top": {"height_A": 0.11, "neighbours_A": {"N": [1.88, 1.92, 2.08]}, "next_atom_beyond_those_A": 2.35, "Voronoi_volume_A3": 12.3, "Bader_charge_e": 1.75}, "top_over_its_two_ends_eV": {"r²SCAN": [3.24, 2.88]}, "top_over_the_lowest_form_eV": {"r²SCAN": 5.76}}], "lowest_route_along_[001]": {"hops_in_a_repeat": 2, "repeat_A": {"[001]": 4.23, "[2-30]": 0.0}, "highest_hop": 1, "migration_barrier_eV": {"r²SCAN": 2.43, "PBEsol": 2.61, "RPBE": 2.27}}, "lowest_route_along_[2-30]": {"hops_in_a_repeat": 4, "repeat_A": {"[001]": 2.12, "[2-30]": 7.63}, "highest_hop": 5, "migration_barrier_eV": {"r²SCAN": 5.76, "PBEsol": 6.28, "RPBE": 5.23}}}], "result": {"in the perfect crystal": {"migration_barrier_eV": {"r²SCAN": 0.16, "PBEsol": 0.09, "RPBE": 0.15}}, "along [001]": {"migration_barrier_eV": {"r²SCAN": 2.43, "PBEsol": 2.61, "RPBE": 2.27}}, "along [2-30]": {"migration_barrier_eV": {"r²SCAN": 5.76, "PBEsol": 6.28, "RPBE": 5.23}}, "segregation_energy_eV_negative_if_bound": {"r²SCAN": -9.17, "PBEsol": -9.24, "RPBE": -8.51}, "easiest_top_over_the_lowest_state_in_the_perfect_crystal_eV": {"r²SCAN": -6.74, "PBEsol": -6.63, "RPBE": -6.24}, "easiest_direction_less_the_perfect_crystal_eV": {"r²SCAN": 2.27, "PBEsol": 2.51, "RPBE": 2.12}, "agreement": "The methods agree on the sign. In r²SCAN, PBEsol and RPBE the migration barrier is higher along the boundary. They span 0.39 eV, or 16% of the largest.", "with_the_segregation_energy_counted": {"about": "That difference plus the segregation energy is the change in the activation energy of the flux that this defect carries, while it's dilute and in equilibrium with the perfect crystal. A strongly bound one soon fills its sites, and then gains less. Another defect may carry more.", "easiest_direction_less_the_perfect_crystal_eV": {"r²SCAN": -6.9, "PBEsol": -6.73, "RPBE": -6.39}, "agreement": "The methods agree on the sign. In r²SCAN, PBEsol and RPBE that flux has a lower activation energy along the boundary. They span 0.51 eV, or 7% of the largest."}, "log10_rates": {"about": "The common logarithm of (kT/h) exp(−E/kT), per second, with that migration barrier as E. The prefactor is assumed, and entropies and correlation are left out, so it may be off by a few powers of ten. It's for a defect that is already there.", "at_100_C": {"easiest direction": {"r²SCAN": -19.9, "PBEsol": -22.4, "RPBE": -17.8, "spread": 4.6}, "perfect crystal": {"r²SCAN": 10.7, "PBEsol": 11.7, "RPBE": 10.9, "spread": 1.0}}, "at_400_C": {"easiest direction": {"r²SCAN": -5.0, "PBEsol": -6.4, "RPBE": -3.8, "spread": 2.6}, "perfect crystal": {"r²SCAN": 11.9, "PBEsol": 12.5, "RPBE": 12.0, "spread": 0.6}}}}, "structures": {"of": "the Ti interstitial, at the boundary, relaxed in r²SCAN", "cell_A": [[6.3483, -7.6297, 0.0], [6.3483, 7.6297, 0.0], [0.0, 0.0, 25.5731]], "boundary_at_z_A": 12.79, "symbols": "N N N N N N N N N N N N N N N N N N Ti Ti Ti Ti Ti Ti Ti Ti Ti Ti Ti Ti Ti Ti Ti N N N N N N N N N N N N N N N N N N N N N N N N N N N N N N N N N N N N N N N N N N N N N N N N N N N N N N N N N N N N N N N N N N N N N N N N N N N N N N N N N N N N N N N N N N N N N N N N N N N N N N N N N N N N Ti Ti Ti Ti Ti Ti Ti Ti Ti Ti Ti Ti Ti Ti Ti Ti Ti Ti Ti Ti Ti Ti Ti Ti Ti Ti Ti Ti Ti Ti Ti Ti Ti Ti Ti Ti Ti Ti Ti Ti Ti Ti Ti Ti Ti Ti Ti Ti Ti Ti Ti Ti Ti Ti Ti Ti Ti Ti Ti Ti Ti Ti Ti Ti Ti Ti Ti Ti Ti Ti Ti Ti Ti Ti Ti Ti Ti Ti Ti Ti Ti Ti Ti Ti Ti Ti Ti Ti Ti Ti Ti Ti Ti Ti Ti Ti Ti Ti Ti Ti Ti Ti Ti Ti Ti Ti Ti Ti Ti Ti Ti Ti", "lowest_form_A": [[1.06, 1.81, 0.38], [1.06, 4.76, 0.58], [3.17, 0.18, 1.67], [-1.06, 6.21, 23.64], [3.17, 3.3, 24.41], [3.17, 0.32, 24.59], [5.29, 1.81, 0.38], [5.29, 4.76, 0.58], [7.41, 0.18, 1.67], [3.17, 6.21, 23.64], [7.41, 3.3, 24.41], [7.41, 0.32, 24.59], [9.52, 1.81, 0.38], [9.52, 4.76, 0.58], [11.64, 0.18, 1.67], [7.41, 6.21, 23.64], [11.64, 3.3, 24.41], [11.64, 0.32, 24.59], [3.17, 1.77, 0.35], [-1.06, 4.66, 0.65], [1.06, 0.19, 1.71], [1.06, 3.33, 24.52], [1.06, 0.33, 24.52], [7.41, 1.77, 0.35], [3.17, 4.66, 0.65], [5.29, 0.19, 1.71], [5.29, 3.33, 24.52], [5.29, 0.33, 24.52], [11.64, 1.77, 0.35], [7.41, 4.66, 0.65], [9.52, 0.19, 1.71], [9.52, 3.33, 24.52], [9.52, 0.33, 24.52], [3.17, 3.1, 2.0], [-1.06, 5.98, 2.5], [1.06, 1.38, 3.28], [1.06, 4.3, 3.73], [1.06, 7.21, 4.39], [3.17, 2.55, 4.99], [-1.06, 5.44, 5.54], [1.06, 0.76, 6.12], [1.06, 3.71, 6.71], [1.06, 6.59, 7.28], [3.18, 1.97, 7.9], [-1.06, 4.85, 8.48], [1.06, 0.1, 8.94], [1.06, 3.14, 9.71], [1.06, 5.99, 10.24], [3.18, 1.36, 10.71], [-1.06, 4.27, 11.65], [-1.06, 7.3, 11.79], [1.06, 5.8, 13.18], [1.06, 2.93, 13.57], [-1.05, 7.47, 14.46], [-1.06, 4.55, 14.84], [3.2, 1.66, 15.41], [1.06, 6.28, 16.1], [1.06, 3.39, 16.63], [1.06, 0.41, 17.25], [-1.06, 5.09, 17.83], [3.18, 2.19, 18.39], [1.06, 6.86, 18.97], [1.06, 3.93, 19.57], [1.06, 1.02, 20.13], [-1.06, 5.65, 20.74], [3.17, 2.77, 21.31], [1.06, 7.44, 21.86], [1.06, 4.46, 22.58], [1.06, 1.61, 23.04], [7.41, 3.1, 2.0], [3.17, 5.98, 2.5], [5.29, 1.38, 3.28], [5.29, 4.3, 3.73], [5.29, 7.2, 4.38], [7.41, 2.55, 4.99], [3.17, 5.44, 5.54], [5.29, 0.76, 6.14], [5.29, 3.7, 6.72], [5.28, 6.58, 7.26], [7.4, 1.96, 7.92], [3.17, 4.85, 8.48], [5.3, 0.16, 9.02], [5.3, 3.14, 9.76], [5.29, 5.99, 10.21], [7.4, 1.38, 10.81], [3.17, 4.27, 11.65], [3.17, 7.3, 11.79], [5.28, 5.82, 13.17], [5.3, 2.87, 13.44], [3.16, 7.47, 14.46], [3.17, 4.55, 14.84], [7.4, 1.65, 15.35], [5.29, 6.28, 16.1], [5.3, 3.36, 16.58], [5.3, 0.43, 17.21], [3.18, 5.09, 17.83], [7.4, 2.2, 18.38], [5.28, 6.86, 18.98], [5.29, 3.92, 19.55], [5.29, 1.02, 20.11], [3.18, 5.65, 20.74], [7.41, 2.77, 21.3], [5.29, 7.44, 21.86], [5.29, 4.46, 22.58], [5.29, 1.6, 23.03], [11.64, 3.1, 2.0], [7.41, 5.98, 2.5], [9.52, 1.38, 3.28], [9.52, 4.3, 3.73], [9.52, 7.2, 4.38], [11.64, 2.55, 4.99], [7.41, 5.42, 5.52], [9.52, 0.76, 6.14], [9.52, 3.7, 6.72], [9.53, 6.58, 7.26], [11.63, 1.97, 7.9], [7.4, 4.84, 8.47], [9.52, 0.16, 9.02], [9.51, 3.14, 9.76], [9.52, 5.99, 10.21], [11.63, 1.36, 10.71], [7.4, 4.29, 11.64], [7.4, 7.28, 11.71], [9.53, 5.82, 13.17], [9.52, 2.87, 13.44], [7.4, 7.46, 14.48], [7.4, 4.53, 14.81], [11.61, 1.66, 15.41], [9.52, 6.28, 16.1], [9.51, 3.36, 16.58], [9.51, 0.43, 17.21], [7.4, 5.09, 17.81], [11.63, 2.19, 18.39], [9.53, 6.86, 18.97], [9.52, 3.92, 19.55], [9.52, 1.02, 20.11], [7.41, 5.65, 20.73], [11.64, 2.77, 21.31], [9.52, 7.44, 21.86], [9.52, 4.46, 22.58], [9.52, 1.6, 23.03], [1.06, 3.06, 2.0], [1.06, 5.94, 2.32], [3.18, 1.38, 3.29], [-1.06, 4.33, 3.71], [-1.06, 7.19, 4.42], [1.06, 2.51, 4.97], [1.06, 5.46, 5.52], [3.18, 0.76, 6.16], [3.18, 3.69, 6.73], [-1.06, 6.63, 7.28], [1.06, 1.96, 7.83], [1.06, 4.84, 8.52], [3.18, 0.16, 8.94], [3.19, 3.09, 9.74], [-1.06, 5.96, 10.22], [1.06, 1.3, 10.48], [1.06, 4.32, 11.67], [1.06, 7.28, 11.73], [-1.05, 5.86, 13.16], [3.25, 2.95, 13.57], [1.06, 7.46, 14.51], [1.06, 4.54, 14.81], [1.06, 1.63, 15.61], [-1.06, 6.26, 16.11], [3.2, 3.33, 16.58], [3.2, 0.45, 17.24], [1.06, 5.11, 17.8], [1.06, 2.19, 18.39], [-1.06, 6.86, 19.0], [-1.06, 3.94, 19.58], [3.18, 0.98, 20.13], [1.06, 5.66, 20.72], [1.06, 2.77, 21.35], [-1.06, 7.42, 21.78], [-1.06, 4.51, 22.59], [3.18, 1.62, 23.01], [1.06, 6.32, 23.53], [5.29, 3.06, 2.0], [5.29, 5.94, 2.32], [7.41, 1.37, 3.3], [3.17, 4.33, 3.71], [3.17, 7.19, 4.42], [5.29, 2.51, 4.98], [5.29, 5.45, 5.52], [7.41, 0.77, 6.18], [7.4, 3.68, 6.73], [3.17, 6.63, 7.28], [5.29, 1.96, 7.88], [5.29, 4.84, 8.52], [7.41, 0.17, 8.96], [7.4, 3.07, 9.76], [3.17, 5.96, 10.22], [5.28, 1.28, 10.68], [5.28, 4.29, 11.73], [5.24, 7.29, 11.71], [3.17, 5.86, 13.16], [7.4, 2.96, 13.51], [5.21, 7.48, 14.5], [5.29, 4.58, 14.82], [5.3, 1.68, 15.23], [3.17, 6.26, 16.11], [7.4, 3.31, 16.56], [7.4, 0.46, 17.25], [5.29, 5.12, 17.81], [5.3, 2.18, 18.36], [3.17, 6.86, 19.0], [3.18, 3.94, 19.58], [7.41, 0.99, 20.12], [5.29, 5.66, 20.72], [5.29, 2.77, 21.34], [3.17, 7.42, 21.78], [3.17, 4.51, 22.59], [7.41, 1.62, 23.01], [5.29, 6.32, 23.52], [9.52, 3.06, 2.0], [9.52, 5.94, 2.32], [11.64, 1.38, 3.29], [7.41, 4.33, 3.71], [7.41, 7.19, 4.41], [9.52, 2.51, 4.98], [9.52, 5.45, 5.52], [11.64, 0.76, 6.16], [11.64, 3.69, 6.73], [7.4, 6.62, 7.25], [9.52, 1.96, 7.88], [9.52, 4.84, 8.52], [11.62, 0.16, 8.94], [11.62, 3.09, 9.74], [7.4, 5.99, 10.21], [9.53, 1.28, 10.68], [9.53, 4.28, 11.73], [9.57, 7.29, 11.71], [7.4, 5.86, 13.15], [11.56, 2.95, 13.58], [9.6, 7.48, 14.5], [9.52, 4.58, 14.82], [9.51, 1.68, 15.23], [7.4, 6.26, 16.08], [11.61, 3.33, 16.58], [11.61, 0.45, 17.24], [9.52, 5.12, 17.81], [9.51, 2.18, 18.36], [7.41, 6.89, 18.98], [7.4, 3.93, 19.57], [11.63, 0.98, 20.13], [9.52, 5.66, 20.72], [9.52, 2.77, 21.34], [7.41, 7.41, 21.79], [7.41, 4.51, 22.6], [11.64, 1.62, 23.01], [9.52, 6.32, 23.52], [1.06, 1.09, 13.04]], "top_of_the_easiest_route_A": [[1.06, 1.81, 0.38], [1.06, 4.76, 0.58], [3.17, 0.18, 1.67], [-1.06, 6.21, 23.64], [3.17, 3.3, 24.41], [3.17, 0.32, 24.59], [5.29, 1.81, 0.38], [5.29, 4.76, 0.58], [7.41, 0.18, 1.67], [3.17, 6.21, 23.64], [7.41, 3.3, 24.41], [7.41, 0.32, 24.59], [9.52, 1.81, 0.38], [9.52, 4.76, 0.58], [11.64, 0.18, 1.67], [7.41, 6.21, 23.64], [11.64, 3.3, 24.41], [11.64, 0.32, 24.59], [3.17, 1.77, 0.35], [-1.06, 4.66, 0.65], [1.06, 0.19, 1.71], [1.06, 3.33, 24.52], [1.06, 0.33, 24.52], [7.41, 1.77, 0.35], [3.17, 4.66, 0.65], [5.29, 0.19, 1.71], [5.29, 3.33, 24.52], [5.29, 0.33, 24.52], [11.64, 1.77, 0.35], [7.41, 4.66, 0.65], [9.52, 0.19, 1.71], [9.52, 3.33, 24.52], [9.52, 0.33, 24.52], [3.17, 3.1, 1.99], [-1.06, 5.98, 2.5], [1.05, 1.38, 3.28], [1.05, 4.29, 3.72], [1.05, 7.2, 4.37], [3.17, 2.55, 4.98], [-1.06, 5.43, 5.52], [1.05, 0.76, 6.13], [1.05, 3.7, 6.7], [1.04, 6.59, 7.26], [3.16, 1.96, 7.89], [-1.07, 4.85, 8.48], [1.05, 0.17, 9.01], [1.04, 3.14, 9.74], [1.05, 5.96, 10.17], [3.13, 1.37, 10.75], [-1.06, 4.28, 11.64], [-1.01, 7.39, 11.81], [1.07, 5.8, 13.18], [1.07, 2.86, 13.45], [-1.05, 7.52, 14.43], [-1.06, 4.56, 14.84], [3.19, 1.65, 15.38], [1.07, 6.27, 16.13], [1.07, 3.36, 16.59], [1.07, 0.46, 17.23], [-1.05, 5.1, 17.83], [3.18, 2.2, 18.39], [1.06, 6.85, 19.01], [1.06, 3.93, 19.57], [1.06, 1.03, 20.12], [-1.05, 5.66, 20.74], [3.18, 2.78, 21.31], [1.06, 7.44, 21.87], [1.06, 4.46, 22.58], [1.06, 1.61, 23.04], [7.4, 3.1, 2.0], [3.17, 5.98, 2.5], [5.29, 1.38, 3.28], [5.29, 4.3, 3.72], [5.29, 7.2, 4.38], [7.4, 2.55, 4.99], [3.17, 5.43, 5.51], [5.28, 0.76, 6.12], [5.28, 3.7, 6.7], [5.29, 6.58, 7.25], [7.39, 1.97, 7.9], [3.16, 4.84, 8.46], [5.28, 0.12, 8.96], [5.26, 3.15, 9.68], [5.29, 5.99, 10.2], [7.36, 1.35, 10.78], [3.18, 4.26, 11.65], [3.19, 7.28, 11.72], [5.31, 5.8, 13.17], [5.23, 2.92, 13.61], [3.18, 7.46, 14.49], [3.2, 4.53, 14.83], [7.41, 1.6, 15.54], [5.3, 6.28, 16.1], [5.29, 3.37, 16.62], [5.29, 0.43, 17.23], [3.18, 5.09, 17.83], [7.41, 2.19, 18.41], [5.3, 6.87, 18.98], [5.3, 3.93, 19.57], [5.29, 1.02, 20.13], [3.18, 5.66, 20.74], [7.41, 2.77, 21.31], [5.29, 7.44, 21.86], [5.29, 4.46, 22.58], [5.29, 1.61, 23.04], [11.64, 3.1, 1.99], [7.4, 5.98, 2.5], [9.52, 1.38, 3.28], [9.52, 4.3, 3.72], [9.52, 7.2, 4.38], [11.63, 2.55, 4.99], [7.4, 5.43, 5.53], [9.52, 0.76, 6.12], [9.52, 3.71, 6.71], [9.51, 6.59, 7.26], [11.63, 1.97, 7.89], [7.4, 4.84, 8.47], [9.51, 0.1, 8.94], [9.51, 3.14, 9.72], [9.52, 6.0, 10.23], [11.65, 1.35, 10.71], [7.4, 4.34, 11.55], [7.4, 7.28, 11.79], [9.53, 5.81, 13.18], [9.61, 2.94, 13.58], [7.42, 7.46, 14.46], [7.42, 4.61, 14.91], [11.67, 1.66, 15.42], [9.53, 6.29, 16.1], [9.53, 3.4, 16.63], [9.54, 0.41, 17.27], [7.41, 5.1, 17.84], [11.64, 2.2, 18.4], [9.53, 6.87, 18.98], [9.53, 3.94, 19.57], [9.53, 1.02, 20.14], [7.41, 5.65, 20.75], [11.64, 2.78, 21.31], [9.52, 7.45, 21.86], [9.52, 4.47, 22.58], [9.52, 1.61, 23.04], [1.06, 3.06, 1.99], [1.06, 5.94, 2.32], [3.17, 1.38, 3.29], [-1.06, 4.33, 3.71], [-1.06, 7.19, 4.42], [1.05, 2.51, 4.97], [1.05, 5.45, 5.5], [3.16, 0.77, 6.16], [3.16, 3.68, 6.71], [-1.07, 6.62, 7.26], [1.05, 1.96, 7.88], [1.04, 4.84, 8.51], [3.16, 0.16, 8.93], [3.14, 3.09, 9.71], [-1.06, 6.02, 10.21], [1.05, 1.28, 10.67], [1.06, 4.26, 11.72], [1.08, 7.16, 11.7], [-1.07, 5.87, 13.15], [3.13, 2.96, 13.55], [1.03, 7.47, 14.53], [1.07, 4.58, 14.83], [1.08, 1.68, 15.24], [-1.04, 6.27, 16.09], [3.17, 0.47, 17.25], [1.07, 5.11, 17.82], [1.07, 2.18, 18.37], [-1.06, 6.88, 19.0], [-1.05, 3.94, 19.59], [3.18, 0.99, 20.13], [1.06, 5.66, 20.72], [1.06, 2.77, 21.34], [-1.06, 7.42, 21.79], [-1.06, 4.51, 22.6], [3.18, 1.62, 23.02], [1.06, 6.32, 23.53], [5.29, 3.06, 1.99], [5.29, 5.94, 2.32], [7.4, 1.38, 3.29], [3.17, 4.33, 3.7], [3.16, 7.19, 4.41], [5.29, 2.52, 4.96], [5.28, 5.46, 5.5], [7.4, 0.75, 6.15], [7.4, 3.69, 6.72], [3.16, 6.61, 7.25], [5.28, 1.95, 7.83], [5.28, 4.84, 8.5], [7.38, 0.18, 8.96], [7.38, 3.12, 9.79], [3.18, 5.99, 10.19], [5.16, 1.33, 10.55], [5.28, 4.27, 11.66], [5.34, 7.29, 11.72], [3.2, 5.85, 13.16], [9.45, 1.14, 13.05], [5.37, 7.48, 14.5], [5.37, 4.54, 14.82], [6.39, 1.72, 12.7], [3.18, 6.26, 16.09], [7.41, 3.34, 16.57], [7.4, 0.42, 17.3], [5.3, 5.11, 17.81], [5.3, 2.2, 18.39], [3.19, 6.88, 18.99], [3.18, 3.93, 19.59], [7.41, 0.98, 20.15], [5.29, 5.66, 20.72], [5.29, 2.77, 21.35], [3.18, 7.41, 21.8], [3.18, 4.51, 22.6], [7.41, 1.62, 23.02], [5.29, 6.32, 23.53], [9.52, 3.06, 1.99], [9.52, 5.94, 2.32], [11.64, 1.38, 3.29], [7.4, 4.33, 3.71], [7.4, 7.18, 4.41], [9.52, 2.52, 4.97], [9.52, 5.46, 5.51], [11.63, 0.76, 6.16], [11.63, 3.68, 6.72], [7.4, 6.63, 7.26], [9.51, 1.95, 7.83], [9.51, 4.83, 8.53], [11.64, 0.17, 8.93], [11.64, 3.11, 9.76], [7.4, 5.99, 10.18], [9.54, 1.31, 10.49], [9.5, 4.29, 11.7], [9.51, 7.29, 11.72], [7.41, 5.78, 13.16], [11.75, 2.96, 13.59], [9.53, 7.46, 14.51], [9.47, 4.53, 14.8], [9.5, 1.64, 15.62], [7.42, 6.32, 16.16], [11.67, 3.34, 16.58], [11.68, 0.45, 17.25], [9.52, 5.11, 17.8], [9.53, 2.2, 18.4], [7.42, 6.88, 19.03], [7.41, 3.94, 19.59], [11.64, 0.99, 20.14], [9.53, 5.66, 20.73], [9.53, 2.77, 21.36], [7.41, 7.42, 21.79], [7.41, 4.52, 22.6], [11.64, 1.62, 23.02], [9.52, 6.32, 23.53], [5.31, 1.64, 15.45], [3.18, 3.33, 16.57]]}, "notes_on_the_results": {"doubts": ["For the Ti interstitial, at the boundary: in this narrow cell it can travel through its periodic image, by a closed row of displaced atoms or by leaving a part of itself behind, which is no lone defect's route. Such forms, and the hops whose proposed paths do so, were set aside. "]}, "run_times": ["search for forms and paths on the learned potential PET-MAD, 2 runs (253 atoms): 6,108 to 15,854 s each on 16 vCPUs (AMD EPYC, AMD EPYC 9755).", "r²SCAN relaxations of forms, paths and saddles in the DFT code, 20 runs (253 atoms): 23 to 380 s each on one H100.", "force constants on the learned potential PET-MAD, from which DFT's optimiser starts, 13 runs (253 atoms): 82 to 246 s each on 8 vCPUs (AMD EPYC, AMD EPYC 9755, Intel Xeon).", "search for forms and paths on the learned potential PET-MAD, 30 runs (129 to 253 atoms): 2 to 6,098 s each on 8 vCPUs (AMD EPYC, AMD EPYC 9755, Intel Xeon).", "r²SCAN single point, with a search for lower electronic states, in the DFT code, 22 runs (129 to 433 atoms): 37 to 153 s each on one H100.", "PBEsol stresses of the perfect crystal, for its lattice, in the DFT code (2 atoms): 5 s on 16 vCPUs (AMD EPYC).", "PBEsol single point, with a search for lower electronic states, in the DFT code, 7 runs (129 to 253 atoms): 23 to 53 s each on one H100.", "RPBE stresses of the perfect crystal, for its lattice, in the DFT code (2 atoms): 5 s on 16 vCPUs (AMD EPYC).", "RPBE single point, with a search for lower electronic states, in the DFT code, 7 runs (129 to 253 atoms): 22 to 42 s each on one H100.", "r²SCAN relaxations of forms, paths and saddles in the DFT code, 17 runs (129 atoms): 213 to 5,205 s each on 8 vCPUs (AMD EPYC, AMD EPYC 9755).", "r²SCAN single point, with a search for lower electronic states, in the DFT code (128 atoms): 316 s on 16 vCPUs (AMD EPYC).", "PBEsol single point, with a search for lower electronic states, in the DFT code (128 atoms): 151 s on 16 vCPUs (AMD EPYC).", "RPBE single point, with a search for lower electronic states, in the DFT code (128 atoms): 141 s on 16 vCPUs (AMD EPYC).", "r²SCAN relaxation (129 atoms): 220 s on 8 vCPUs (AMD EPYC 9755).", "r²SCAN relaxation (433 atoms): 22 s on one H100."]}